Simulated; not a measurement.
{"material": "amorphous Ge₄₄Sb₁₉Se₃₇", "family": "infrared chalcogenide glasses", "design": {"base": "Ge", "second": "Sb", "second_percent": 19, "third": "Se", "third_percent": 37, "fourth": null, "fourth_percent": 0}, "nominal_atomic_percent": {"Ge": 44.0, "Sb": 19.0, "Se": 37.0}, "method": "One cell of this glass, which learned potentials quenched from the melt and DFT then relaxed. One cell's values scatter about the glass's. The melts were cooled under a load, which was chosen to bring six trial glasses near their measured densities. So fast a quench leaves more disorder than a real glass has, and the composition may really crystallise or unmix. VASP then calculated the cells in r²SCAN+rVV10 at one k-point, without spin. A cell counts as relaxed if no force is over 0.15 eV/Å. A learned potential proposes how the ions follow a strain or a field, and directions in which it slides are pinned. That can leave one cell's modulus a fifth too high. The moduli are Voigt's averages, an upper bound. Neighbours are counted within 0.4 Å of the sum of their covalent radii but not across four-membered rings, and their means are over the atoms. The mean bond length averages each kind of bond's median. The formation energy is from the elements' crystals and molecules, whose runs had their own cutoff and k-meshes, with no correction. The electrons' responses are plain r²SCAN's. The spectrum is of independent electrons on a finer mesh, with the empty bands raised by HSE06's shift. Tauc's line is fitted where α is 100,000 to 400,000 per cm. The index is at 1550 nm, from that spectrum alone. The index leaves out the defects' absorption, below the Tauc gap or under 0.25 eV in r²SCAN. A nearly gapless cell's index can be a fifth from the others'.", "check_against_measurements": {"summary": "Against measurements on chalcogenide films and glasses, this method's mean error, and its root-mean-square error in a change, were: density 3% low and 4% (32 cases, and 1 with no value); Young's modulus 14% low and 20% (32 cases); index 7% high and 11% (18 cases); dielectric constant κ 4% high and 24% (8 cases, and 2 with no value); Tauc gap 22% low and 29% (27 cases). Over amorphous materials of all sorts, they were 1% high and 2% for 50 bond lengths, and 1% high and 13% for 53 coordination numbers. Between like materials the Tauc gap did no better than predicting no change. There were too few cases to judge dielectric constant κ. No formation energy or thermal conductivity was compared.", "properties": {"density": {"bar": "met", "least_change_taken_as_resolved": "10%"}, "Young's modulus": {"bar": "missed, with an error in a change of 20%, against a bar of 13% and 44% for predicting no change", "least_change_taken_as_resolved": "22%"}, "refractive index": {"bar": "missed, with an error in a change of 11%, against a bar of 3.5% and 22% for predicting no change", "least_change_taken_as_resolved": "13%"}, "mean bond length": {"bar": "missed, with an error in a change of 2.7% among films, against a bar of 2% and 22% for predicting no change", "least_change_taken_as_resolved": "4%"}, "mean coordination number": {"bar": "missed, with an error in a change of 13% (15% among films), against a bar of 10% and 69% for predicting no change", "least_change_taken_as_resolved": "17%"}}, "failed": {"Tauc gap, between like materials": "an error in a change of 29%, against a bar of 9% and 24% for predicting no change"}}, "atoms_in_the_cell": {"Ge": 45, "Sb": 20, "Se": 38}, "density_g_per_cm3": 5.275, "youngs_modulus_gpa": 34.939, "mean_coordination": 3.107, "mean_bond_length_angstrom": 2.581, "formation_energy_ev_per_atom": -0.029, "bulk_modulus_gpa": 24.677, "shear_modulus_gpa": 13.821, "failures": [], "structure_from_the_learned_potential": {"cubic_cell_side_angstrom": 14.009, "positions_angstrom": {"Ge": [[8.363, 7.098, 5.482], [9.73, 3.36, 5.434], [11.355, 13.602, 12.31], [3.257, 7.28, 7.812], [5.421, 6.589, 0.637], [11.846, 1.364, 8.061], [11.909, 13.585, 9.821], [8.909, 0.934, 12.114], [8.246, 11.375, 13.071], [13.974, 10.21, 2.867], [9.988, 12.846, 1.466], [1.579, 11.943, 12.334], [11.874, 14.002, 6.007], [3.091, 0.332, 0.908], [6.728, 5.578, 10.711], [11.757, 8.35, 13.286], [8.001, 9.659, 5.407], [2.066, 11.452, 3.318], [3.557, 3.828, 12.364], [11.377, 1.816, 4.399], [8.261, 13.139, 10.195], [9.38, 5.559, 13.507], [13.896, 13.82, 12.817], [13.871, 12.128, 9.201], [8.298, 9.219, 9.651], [1.47, 8.754, 0.171], [10.39, 1.23, 2.226], [2.289, 8.256, 4.645], [0.373, 13.293, 3.018], [0.456, 1.53, 10.918], [8.284, 0.39, 6.894], [7.414, 3.679, 4.32], [2.167, 12.7, 10.104], [0.617, 0.755, 1.017], [13.57, 2.915, 4.296], [5.716, 7.57, 7.996], [3.042, 1.76, 4.188], [9.732, 6.487, 1.842], [0.84, 0.891, 4.794], [2.077, 10.662, 5.729], [1.351, 6.667, 1.658], [6.182, 11.102, 2.361], [6.953, 0.574, 3.111], [10.053, 3.128, 13.055], [5.207, 0.482, 11.842]], "Sb": [[13.807, 3.254, 8.322], [4.748, 3.941, 9.861], [13.654, 11.921, 6.525], [4.373, 13.623, 3.159], [13.041, 9.857, 10.618], [7.661, 9.384, 0.752], [6.829, 5.356, 6.964], [12.201, 5.117, 9.899], [8.872, 5.265, 9.044], [10.849, 5.773, 5.516], [13.226, 8.136, 8.25], [3.573, 10.052, 1.413], [0.527, 3.432, 1.83], [1.751, 9.426, 8.255], [1.722, 9.316, 11.564], [9.775, 12.316, 6.27], [1.968, 0.546, 7.187], [13.737, 5.001, 5.976], [0.338, 6.012, 11.678], [3.949, 12.449, 6.564]], "Se": [[12.894, 6.154, 13.829], [3.474, 2.534, 6.415], [5.444, 8.826, 13.476], [6.978, 5.194, 13.124], [10.141, 11.974, 8.949], [7.878, 13.629, 13.974], [7.726, 6.439, 3.123], [2.688, 5.64, 9.434], [13.989, 7.888, 3.689], [6.817, 11.444, 11.159], [3.329, 5.967, 13.418], [2.846, 6.182, 5.74], [4.533, 2.019, 13.796], [11.21, 5.03, 3.028], [3.595, 7.621, 2.689], [9.7, 7.588, 8.304], [6.074, 7.893, 10.371], [12.342, 11.97, 3.388], [8.24, 2.478, 2.151], [10.52, 11.255, 12.351], [5.813, 9.738, 4.319], [10.775, 8.592, 1.629], [11.601, 2.943, 11.211], [6.698, 13.745, 8.484], [9.54, 2.329, 7.766], [13.661, 10.269, 0.532], [11.721, 2.444, 0.663], [6.888, 2.203, 11.173], [12.107, 9.809, 6.558], [6.735, 9.757, 7.591], [1.136, 3.454, 12.382], [2.999, 3.617, 2.704], [3.601, 12.363, 13.599], [8.381, 12.627, 3.419], [9.842, 7.249, 11.959], [4.035, 11.656, 9.059], [6.674, 1.382, 5.423], [2.913, 0.98, 10.312]]}}, "structure_relaxed_by_dft": {"cubic_cell_side_angstrom": 13.993, "positions_angstrom": {"Ge": [[8.396, 7.11, 5.602], [9.834, 3.448, 5.492], [11.29, 13.599, 12.272], [3.144, 7.147, 7.903], [5.51, 6.335, 0.77], [11.769, 1.352, 8.06], [11.742, 13.537, 9.768], [9.048, 1.099, 12.009], [8.103, 11.572, 13.083], [13.756, 10.113, 3.076], [10.059, 12.872, 1.522], [1.518, 11.956, 12.276], [11.8, 13.969, 6.005], [3.15, 0.236, 0.843], [6.757, 5.444, 10.786], [11.847, 8.301, 13.301], [7.866, 9.658, 5.752], [2.102, 11.496, 3.345], [3.589, 3.759, 12.32], [11.409, 1.858, 4.428], [8.115, 13.19, 10.04], [9.399, 5.536, 13.648], [13.856, 13.837, 12.761], [13.731, 12.138, 9.153], [8.118, 9.216, 9.874], [1.377, 8.808, 0.208], [10.441, 1.293, 2.248], [2.406, 8.139, 4.551], [0.315, 13.235, 2.917], [0.478, 1.597, 10.84], [8.162, 0.387, 6.729], [7.591, 3.776, 4.258], [2.05, 12.736, 10.043], [0.714, 0.727, 0.955], [13.617, 2.919, 4.295], [5.575, 7.483, 8.22], [3.064, 1.736, 4.178], [9.728, 6.545, 1.952], [0.845, 0.848, 4.725], [2.133, 10.491, 5.683], [1.3, 6.536, 1.424], [6.177, 11.18, 2.503], [6.851, 0.721, 2.769], [10.16, 3.171, 13.186], [5.28, 0.443, 11.823]], "Sb": [[13.759, 3.227, 8.266], [4.832, 3.778, 9.823], [13.637, 11.963, 6.455], [4.235, 13.422, 3.195], [12.874, 9.865, 10.584], [7.71, 9.545, 0.854], [6.675, 5.363, 7.012], [12.214, 5.121, 9.86], [8.803, 5.242, 9.007], [11.038, 5.851, 5.602], [13.027, 8.203, 8.138], [3.521, 9.984, 1.438], [0.682, 3.399, 1.854], [1.655, 9.336, 8.181], [1.608, 9.266, 11.529], [9.694, 12.311, 6.112], [1.95, 0.473, 7.139], [13.904, 4.964, 5.956], [0.511, 6.043, 11.519], [3.941, 12.311, 6.585]], "Se": [[13.046, 6.098, 13.781], [3.499, 2.442, 6.432], [5.616, 8.626, 13.644], [7.04, 4.929, 13.164], [10.058, 11.913, 8.794], [7.751, 13.873, 13.809], [7.683, 6.798, 3.149], [2.465, 5.33, 9.278], [0.177, 7.553, 3.618], [6.683, 11.481, 11.157], [3.435, 5.919, 13.328], [3.241, 6.215, 5.717], [4.603, 2.009, 13.808], [11.184, 5.027, 3.124], [3.695, 7.568, 2.598], [9.561, 7.624, 8.417], [6.014, 7.768, 10.601], [12.107, 12.246, 3.208], [8.411, 2.665, 2.053], [10.403, 11.291, 12.39], [5.807, 9.867, 4.483], [10.98, 8.537, 1.682], [11.694, 3.022, 11.285], [6.524, 13.565, 8.197], [9.446, 2.284, 7.766], [13.623, 10.373, 0.652], [11.883, 2.525, 0.768], [6.851, 2.185, 10.823], [12.06, 9.846, 6.359], [6.492, 9.723, 7.835], [1.143, 3.463, 12.386], [3.16, 3.637, 2.758], [3.65, 12.305, 13.441], [8.261, 12.722, 3.371], [9.872, 7.215, 12.082], [3.949, 11.633, 9.151], [6.708, 1.543, 5.208], [2.911, 1.009, 10.26]]}}, "run_times": ["melt and quench on a learned NEP in LAMMPS, and an anneal on PET-MAD-S 1.6, 6 runs (97 to 103 atoms): 822 to 1,546 s each on 4 vCPUs (AMD EPYC, Intel Xeon).", "r²SCAN+rVV10 relaxation in VASP, 6 runs (97 to 103 atoms): 530 to 1,042 s each on 16 vCPUs (AMD EPYC, Intel Xeon).", "r²SCAN response to a field in VASP, with no result, 3 runs: 70 to 5,368 s each on 16 vCPUs (AMD EPYC, Intel Xeon).", "r²SCAN+rVV10 elastic constants in VASP, 5 runs (97 to 103 atoms): 840 to 1,307 s each on 16 vCPUs (AMD EPYC, Intel Xeon).", "HSE06 levels in VASP, 4 runs (97 to 103 atoms): 206 to 257 s each on 16 vCPUs (AMD EPYC).", "r²SCAN optical spectrum in VASP, 4 runs (97 to 103 atoms): 292 to 614 s each on 16 vCPUs (AMD EPYC, Intel Xeon).", "r²SCAN response to a field in VASP (103 atoms): 1,457 s on 16 vCPUs (Intel Xeon).", "r²SCAN+rVV10 force constants in VASP (103 atoms): 703 s on 16 vCPUs (AMD EPYC).", "r²SCAN+rVV10 elastic constants in VASP, with no result: 267 s on 16 vCPUs (AMD EPYC)."]}